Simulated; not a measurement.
{"formula": "Rh2AuSi4", "space_group": "R-3m", "property": "electric field gradients and quadrupole couplings", "method": {"name": "r²SCAN", "program": "dft", "known_error": "These runs use's own PAW data, which differ from the ground state's."}, "notes": ["The gradients are for atoms at rest. Vzz is the tensor's principal value of largest size. A coupling is the size of eQVzz/h, for the isotope's tabulated quadrupole moment Q (Stone, IAEA, INDC(NDS)-0833, 2021). A site's number counts its element's sites in the structure's order.", "Spin–orbit coupling is left out, which can move the gradients at and beside Au. In our tests it moved some heavy elements' by next to nothing, and Bi's in Bi₂Se₃ by over half."], "caution": "Some of these results are doubtful; see the notes after them.", "values": {"sites": {"Rh": {"Vzz_1e21_V_per_m2": -2.61, "asymmetry": 0.0}, "Au": {"Vzz_1e21_V_per_m2": -29.2, "asymmetry": 0.0, "Vzz_axis": "along c (towards a neighbouring Rh)", "isotope": "197Au", "quadrupole_coupling_size_MHz": 386, "highest_NQR_line_MHz": 193}, "Si1": {"Vzz_1e21_V_per_m2": -1.36, "asymmetry": 0.0}, "Si2": {"Vzz_1e21_V_per_m2": 3.34, "asymmetry": 0.0}}}, "structure": {"cell": {"a": 3.811, "c": 26.169}, "sites": [["Rh", "6c", 0, 0, 0.1018], ["Au", "3a", 0, 0, 0], ["Si", "6c", 0, 0, 0.1939], ["Si", "6c", 0, 0, 0.3927]], "relaxed_in": "r²SCAN", "starting_structure": "a guess, made by putting other elements into a known structure and scaling its cell"}, "ground_state": {"method": "r²SCAN", "program": "dft", "energy_above_hull_meV_per_atom": 112, "magnetic_order": "none"}, "notes_on_the_results": {"notes": ["By Löwdin's projections in the DFT code, Au's d orbitals hold 9.51 electrons, and dxy + dx²−y² − (dxz + dyz)/2 − dz² is +0.05, with z along the axis of Vzz. These counts move charge from anions to cations, so they compare only between sites with like neighbours, and to about 0.03 electron. A positive imbalance makes Vzz more positive, but uneven p orbitals, which aren't counted, often outweigh it.", "The gradient at Au is less sure than the known error says. Those of linear gold(I) were 11 to 38% too small, and those of square-planar gold(III) up to 1.9 mm/s off, most of all where the measured one is near zero.", "At Rh, Si1 and Si2, a coarser mesh of k-points may change the gradient by up to a quarter, or by 0.04 × 10²¹ V/m² where it is small."]}, "run_times": {"this_property": ["r²SCAN single point with electric field gradients (7 atoms, 4,624 k-points): 2.0 min on 4 vCPUs (Intel Xeon).", "r²SCAN single point with electric field gradients on a coarser k-mesh as a check (7 atoms, 2,646 k-points): 20 s on 4 vCPUs (Intel Xeon).", "r²SCAN single point (7 atoms, 968 k-points): 16 s on 4 vCPUs (AMD EPYC).", "Together these used 10 vCPU-minutes."]}}